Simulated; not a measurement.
{"series": "Sb on Zn's site in ordered InGaZnO4, at each charge, as a scatterer of heat", "what_changes": "the charge", "about": "These values are gathered from the members' own records, and the series may have further members that aren't given here. A pair of members is compared in the methods that have both. The methods disagree on it if two put it in opposite orders, each by more than any stated margin, and it's otherwise too close to tell if one is within that margin. Signs are counted likewise. A percentage is null where the mean size is within the margin. Agreement between methods doesn't show that they're right.", "quantities": [{"quantity": "the thermal resistivity that 1e20 defects per cm³ add at 300 K, in m K/kW", "methods_and_checks": ["Each value is from VASP's force constants in that method, our T-matrix for one defect, and phono3py's Boltzmann equation, with our own sum over the three lowest branches. HSE06 and PBEsol take part of their force constants from r²SCAN, so the three aren't independent. Scattering by free carriers is left out, and for dopants that give them the measured added resistivity is typically four times r²SCAN's. For other impurities r²SCAN's is typically off by a factor of 1.6, either way. Both missed our pass mark of 1.5. Defects nearly always lower the conductivity, so the tally of signs says little here."], "members": [{"member": "a charge of +3", "r²SCAN": 14.0, "HSE06": 13.9, "PBEsol": 13.6}, {"member": "a charge of +2", "r²SCAN": 34.3, "HSE06": 34.1, "PBEsol": 19.2}, {"member": "a charge of +1", "r²SCAN": 37.5, "HSE06": 36.7}], "agreement": {"all methods": {"on_each_member's_sign": {"agree": 3, "disagree": 0}, "on_each_pair's_order": {"agree": 3, "disagree": 0}}, "HSE06 against r²SCAN": {"on_each_member's_sign": {"agree": 3, "disagree": 0}, "on_each_pair's_order": {"agree": 3, "disagree": 0}, "mean_difference": -0.367, "mean_absolute_difference_as_percent_of_the_mean_size": 1.3, "mean_absolute_difference_in_changes_between_members_as_percent_of_their_mean_size": 3.0}, "PBEsol against r²SCAN": {"on_each_member's_sign": {"agree": 2, "disagree": 0}, "on_each_pair's_order": {"agree": 1, "disagree": 0}, "mean_difference": -7.75, "mean_absolute_difference_as_percent_of_the_mean_size": 32.1, "mean_absolute_difference_in_changes_between_members_as_percent_of_their_mean_size": 72.4}}}, {"quantity": "the fall in the conductivity, as a mean over directions, at 300 K with 1e20 defects per cm³, in per cent", "methods_and_checks": ["Each value is from VASP's force constants in that method, our T-matrix for one defect, and phono3py's Boltzmann equation, with our own sum over the three lowest branches. HSE06 and PBEsol take part of their force constants from r²SCAN, so the three aren't independent. Scattering by free carriers is left out, and for dopants that give them the measured added resistivity is typically four times r²SCAN's. For other impurities r²SCAN's is typically off by a factor of 1.6, either way. Both missed our pass mark of 1.5. Defects nearly always lower the conductivity, so the tally of signs says little here."], "members": [{"member": "a charge of +3", "r²SCAN": 25.6, "HSE06": 26.1, "PBEsol": 24.0}, {"member": "a charge of +2", "r²SCAN": 45.8, "HSE06": 46.5, "PBEsol": 30.9}, {"member": "a charge of +1", "r²SCAN": 48.0, "HSE06": 48.3}], "agreement": {"margin": 1.0, "all methods": {"on_each_member's_sign": {"agree": 3, "disagree": 0}, "on_each_pair's_order": {"agree": 3, "disagree": 0}}, "HSE06 against r²SCAN": {"on_each_member's_sign": {"agree": 3, "disagree": 0}, "on_each_pair's_order": {"agree": 3, "disagree": 0}, "mean_difference": 0.5, "mean_absolute_difference_as_percent_of_the_mean_size": 1.3, "mean_absolute_difference_in_changes_between_members_as_percent_of_their_mean_size": 1.8}, "PBEsol against r²SCAN": {"on_each_member's_sign": {"agree": 2, "disagree": 0}, "on_each_pair's_order": {"agree": 1, "disagree": 0}, "mean_difference": -8.25, "mean_absolute_difference_as_percent_of_the_mean_size": 23.1, "mean_absolute_difference_in_changes_between_members_as_percent_of_their_mean_size": 65.8}}}, {"quantity": "the guest's mean stiffness against being moved alone, as a change in per cent from that of the atom that it replaces", "methods_and_checks": ["Each value is from VASP's force constants in that method, our T-matrix for one defect, and phono3py's Boltzmann equation, with our own sum over the three lowest branches. HSE06 and PBEsol take part of their force constants from r²SCAN, so the three aren't independent. Scattering by free carriers is left out, and for dopants that give them the measured added resistivity is typically four times r²SCAN's. For other impurities r²SCAN's is typically off by a factor of 1.6, either way. Both missed our pass mark of 1.5."], "members": [{"member": "a charge of +3", "r²SCAN": 264.0, "HSE06": 284.0, "PBEsol": 252.0}, {"member": "a charge of +2", "r²SCAN": 135.0, "HSE06": 142.0, "PBEsol": 144.0}, {"member": "a charge of +1", "r²SCAN": 51.0, "HSE06": 52.0}], "agreement": {"margin": 2.0, "all methods": {"on_each_member's_sign": {"agree": 3, "disagree": 0}, "on_each_pair's_order": {"agree": 3, "disagree": 0}}, "HSE06 against r²SCAN": {"on_each_member's_sign": {"agree": 3, "disagree": 0}, "on_each_pair's_order": {"agree": 3, "disagree": 0}, "mean_difference": 9.33, "mean_absolute_difference_as_percent_of_the_mean_size": 6.2, "mean_absolute_difference_in_changes_between_members_as_percent_of_their_mean_size": 8.9}, "PBEsol against r²SCAN": {"on_each_member's_sign": {"agree": 2, "disagree": 0}, "on_each_pair's_order": {"agree": 1, "disagree": 0}, "mean_difference": -1.5, "mean_absolute_difference_as_percent_of_the_mean_size": 5.3, "mean_absolute_difference_in_changes_between_members_as_percent_of_their_mean_size": 16.3}}}]}